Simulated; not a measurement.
{"formula": "Ta2RuRh", "space_group": "I4/mmm", "property": "optical response and colour of a metal", "method": {"name": "r²SCAN", "program": "dft", "known_error": "In our tests on 21 metals, its reflectance near 633 nm missed the measured one by 4 percentage points in the median, but by 19 to 28 in copper, TiN and AuAl₂, and in an earlier test by 38 in VN."}, "notes": ["The spectrum is that of independent particles, without local fields or spin–orbit coupling. The free electrons' damping isn't calculated, but taken as 0.1 eV. The transitions between bands are smeared by 0.1 eV, and their lifetimes, which would smooth peaks and dips, are left out.", "A reflectance is a flat surface's at normal incidence, and the colour is that of its mirror reflection in daylight. They and ε are means over polarisations. The film is free-standing and has that mean ε, and the sunlight is AM1.5G. The sphere is far smaller than the wavelength, and a value for a range is a mean over photon energy.", "The lowest plasmon is taken as the first energy at which ε₁ rises through zero with an ε₂ under 2, or under 5 if that zero is sharp. The strongest peak of energy loss can lie far higher. Over 8 eV ε₁ often grazes zero, so the plasmon can be many eV wide, and another zero could have counted. Its energy hasn't been tested against measurement."], "structure": {"cell": {"a": 4.165, "c": 7.248}, "sites": [["Ta", "4d", 0, 0.5, 0.25], ["Ru", "2a", 0, 0, 0], ["Rh", "2b", 0, 0, 0.5]], "relaxed_in": "r²SCAN", "starting_structure": "a calculated one from the Alexandria database"}, "values": {"unscreened_plasma_energy_of_free_electrons_eV": 6.83, "least_unscreened_plasma_energy_over_polarisations_eV": 6.36, "polarisation_of_plasmon_and_onset": "none, as they are those of the mean ε", "lowest_plasmon_eV": 10.16, "interband_onset_eV": null, "reflectance_percent": {"450 nm": 59, "550 nm": 54, "633 nm": 52, "650 nm": 51}, "permittivity_at_633_nm": {"ε1": 12, "ε2": 25}, "interband_ε2": {"0.5 eV": 33, "0.75 eV": 13, "1 eV": 11, "1.25 eV": 12, "1.5 eV": 15, "2 eV": 25, "3 eV": 24, "5 eV": 13}, "colour_CIELAB": {"L*": 79, "a*": 0, "b*": -4, "C*": 4}, "sunlight_absorbed_by_an_opaque_piece_percent": 39, "daylight_through_a_10_nm_film_percent": 16, "width_of_hyperbolic_range_eV": 0.0, "absorption_of_a_small_sphere_in_water_um2_per_um3": {"400 to 700 nm": 8.8, "700 to 1350 nm": 6.5}, "mean_interband_ε2_from_800_to_2500_nm": 14}, "ground_state": {"method": "r²SCAN", "program": "dft", "energy_above_hull_meV_per_atom": 85, "magnetic_order": "none"}, "notes_on_the_results": {"notes": ["The free electrons' plasma energy is 6.83 eV (7.1 across c and 6.4 along c). The mean ε₁ first rises through zero at 1.39 eV, but with an ε₂ of 15 that is too damped to count as a plasmon. The lowest zero that is sharp, or has little loss, is the plasmon at 10.16 eV.", "Up to 8 eV, the mean ε₂ of the transitions between bands has a local peak of 29 at 2.6 eV. It is already over 1 at 0.3 eV, the lowest energy that is looked at, so no onset is given. A clear window, in which it stays under 1 just above the plasmon, is looked for only where the plasmon lies under 5 eV.", "At 633 nm, depending on the polarisation, it reflects 54% across c and 49% along c, a contrast of 4 points by the unrounded values.", "Between 0.5 and 5 eV, a small sphere of it in water absorbs with its most prominent peak at 1.33 eV, where its cross-section for each volume is 9.9 μm² per μm³ and ε is −3.5 + 12i for the polarisation that absorbs most. By 5 eV that cross-section has risen further, to 41. The sphere's plasmon needs ε₁ near −3.5 and a small ε₂.", "From 2.71 eV to 4.54 eV, ε₁ is negative for one polarisation and positive for another. But to count as hyperbolic it has to be larger in size than ε₂ in both, and no such range is 0.05 eV wide. Within that stretch it comes nearest at 3.72 eV, where ε is −5.7 + 15i across c and 4.3 + 18i along c."]}, "run_times": {"this_property": ["r²SCAN single point with independent-particle optics (4 atoms, 972 k-points, 486-point k-mesh for the optics, 72 bands, k·p interpolation between the k-points): 50 s on 4 vCPUs (AMD EPYC)."]}}